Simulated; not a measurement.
{"material": "I4/mcm W₅Si₃(110) on P-6m2 WN(0001)", "family": "joints between two conductors", "design": {"substrate": "WN", "film": "W5Si3", "fit": 1}, "method": "One abrupt interface between two stoichiometric slabs in vacuum, at 0 K, with the film strained to the substrate. Indices are on the axes of each space group's standard setting. Each crystal was relaxed beforehand in r²SCAN+rVV10 in VASP. The learned potential PET-MAD ranked its faces and endings, and with D3 chose the arrangement, and but for magnetic metals and some other magnets set the film's thinning and inner displacements and each slab's far face, which DFT holds as they are. r²SCAN+rVV10 in our DFT code (PAW, 480 eV, dipole correction) relaxed up to 6 Å on each side of the interface, and the same atoms of each slab alone, for up to three pairs of endings. The values are those of the pair with the highest work of separation less the cost of its two cuts, which is the potential's less what the bare slabs gain in DFT.", "check_against_measurements": {"summary": "The works were compared with published values for 30 pairs. The 6 pairs of solid elements, whose values rest on estimated surface energies, were 0.27 J/m² off (root mean square), but the 24 of a metal on a carbide, nitride or boride, mostly measured as liquid drops and then raised by 28% (the median by which the solid metals' calculated surface energies exceed their liquids' measured surface tensions), were 1.3 J/m² too high on average, and their differences hardly beat predicting none (1.15 against 1.26 J/m²). The work functions of 41 faces, nearly all of elements, were 0.31 eV off, and 0.11 eV too low on average. Works between other compounds, and the distance, are unchecked. About a fifth of the library was added after this comparison: most of its magnets, ordered alloys and semimetals, every crystal of over 24 atoms, and those with Pr, Nd or a noble gas.", "properties": {"work of separation": {"bar": "missed, with an error in a change of 1.18 J/m², against a bar of 0.45 and 1.44 for predicting no change", "least_change_taken_as_resolved": "1.45 J/m²"}, "contact potential": {"bar": "missed, with an error in a change of 0.41 eV, against a bar of 0.30 and 0.82 for predicting no change", "least_change_taken_as_resolved": "0.45 eV"}}}, "warnings": ["Nothing tests how far the two crystals would react in time, or whether this interface could be grown. Other faces, endings or oxygen contents can give very different values."], "substrate": {"formula": "WN", "space_group": "P-6m2", "lattice_lengths_A": [2.845, 2.845, 2.888], "face": "(0001)", "cells_in_the_ending": 1, "outer_planes_before_relaxing": "W, N at 1.4 Å, W at 2.9 Å", "on_the_relaxed_bare_face": "each element's outermost atom lies at a depth of 0.0 Å for W and 1.4 Å for N", "bare_work_function_eV": 5.28}, "film": {"formula": "W5Si3", "space_group": "I4/mcm", "lattice_lengths_A": [9.595, 9.595, 4.925], "face": "(110)", "cells_in_the_ending": 1, "outer_planes_before_relaxing": "W₂Si, W₂ at 1.0 Å, W₂Si₂ at 2.4 Å", "on_the_relaxed_bare_face": "each element's outermost atom lies at a depth of 0.0 Å for Si and 0.3 Å for W", "note": "The lattice lengths are the unstrained crystal's, and the bare levels the strained film's.", "bare_work_function_eV": 4.62}, "fit": "1 cell of W₅Si₃(110) on 5 of WN(0001), with [001] along [1-100], in 35.0 Å² and 72 atoms; the film is strained by +4.8% and +0.0% in the plane and −1.7% along its normal", "values": {"work_of_separation_J_per_m2": 6.24, "shortest_distance_across_A": 2.56, "contact_potential_eV": -0.66}, "standard_errors": {}, "definitions": {"work_of_separation_J_per_m2": "The energy to part the interface into two relaxed slabs, with the film still strained.", "shortest_distance_across_A": "The shortest distance between an atom of the substrate and one of the film.", "contact_potential_eV": "The film's work function less the substrate's, on the bare faces that join."}, "search": ["the learned potential PET-MAD, with D3's dispersion, relaxed 48 placings of 6 pairs of endings, and has a work of separation of 5.97 J/m² for this one", "WN ends, before relaxing and in one cell of its face, in W, N at 1.4 Å, W at 2.9 Å", "W₅Si₃ ends, before relaxing and in one cell of its face, in W₂Si, W₂ at 1.0 Å, W₂Si₂ at 2.4 Å"], "other_endings": ["in the same DFT with W₅Si₃ ending in Si₂, W₂Si at 1.0 Å, W₂ at 2.0 Å, which ranks 0.23 J/m² behind: contact potential −0.43 eV and work of separation 6.03 J/m², with a bare work function of 4.86 eV for W₅Si₃ and Si–W nearest across (its joined cell's furthest atom, of W, moved 0.90 Å; less sure, for the start of a reaction or of mixing)", "in the same DFT with W₅Si₃ ending in Si, W₂Si at 1.0 Å, W₂ at 2.0 Å (the cut goes through a plane of Si₂, and leaves it partly filled, with Si), which ranks 0.39 J/m² behind: contact potential −0.37 eV and work of separation 6.00 J/m², with a bare work function of 4.91 eV for W₅Si₃ and Si–W nearest across (its joined cell's furthest atom, of W, moved 0.96 Å; less sure, for the start of a reaction or of mixing)"], "bonding": "shortest distance across 2.56 Å (W–W, the film's atom first); contacts within 1.17 times their covalent radii and 0.7 Å of both atoms' shortest: W–W 34.2 per nm² at 2.56–3.29 Å, Si–W 8.6 per nm² at 2.60–2.77 Å", "structure": {"cell_A": [[0.0, 4.927, 0.0], [-7.112, -2.464, 0.0], [0.0, 0.0, 38.4]], "symbols": "N W N W N W N W N W N W N W N W N W N W N W N W N W N W N W N W N W N W N W N W Si Si W W Si W W W W Si Si W W Si W W Si Si W W Si W W W W Si Si W W Si W W", "substrate_atoms": 40, "positions_from_the_learned_potential_A": [[-5.68, 1.65, 7.12], [-5.68, 0.0, 8.25], [-5.69, 1.64, 9.79], [-5.69, 0.0, 11.16], [-5.69, 1.64, 12.58], [-5.7, 0.0, 14.0], [-5.66, 1.61, 15.35], [-5.7, -0.05, 16.89], [-2.84, 1.65, 7.12], [-2.84, 0.0, 8.25], [-2.84, 1.64, 9.79], [-2.84, 0.0, 11.16], [-2.85, 1.64, 12.58], [-2.85, -0.0, 14.01], [-2.81, 1.63, 15.44], [-2.81, -0.04, 16.88], [-4.26, -0.82, 7.12], [-4.26, 2.47, 8.25], [-4.26, -0.82, 9.79], [-4.27, 2.47, 11.16], [-4.27, -0.82, 12.58], [-4.26, 2.44, 14.0], [-4.29, -0.84, 15.38], [-4.28, 2.45, 16.84], [-7.11, -0.82, 7.12], [-7.11, -2.46, 8.25], [-7.11, -0.82, 9.79], [-7.11, -2.46, 11.16], [-0.0, 1.64, 12.58], [-0.0, 0.0, 14.09], [-0.01, 1.68, 15.36], [-0.12, 0.16, 17.66], [-1.42, 4.11, 7.12], [-1.42, 2.47, 8.25], [-1.42, 4.11, 9.79], [-1.42, 2.47, 11.16], [-1.42, 4.11, 12.57], [-1.43, 2.47, 14.02], [-1.46, 4.11, 15.33], [-1.34, 2.54, 16.94], [-0.53, 0.32, 31.28], [-0.52, 2.78, 31.28], [-5.48, -0.91, 30.21], [-2.69, -0.92, 30.22], [-4.09, 1.55, 30.22], [-1.68, 1.55, 29.3], [-6.49, 1.55, 29.29], [-4.09, 0.31, 27.86], [-4.09, 2.78, 27.86], [-6.49, -0.92, 27.92], [-1.68, 4.01, 27.92], [-6.58, 1.55, 26.59], [-1.59, 1.55, 26.59], [-4.08, 1.55, 25.65], [-2.64, -0.91, 25.56], [-5.53, -0.92, 25.56], [-0.53, 2.78, 24.57], [-0.53, 0.32, 24.57], [-5.52, 1.54, 23.61], [-2.65, 1.55, 23.62], [-4.09, -0.91, 23.53], [-1.62, 4.01, 22.57], [-6.56, -0.92, 22.58], [-4.09, 2.79, 21.29], [-4.07, 0.31, 21.28], [-6.53, 1.57, 21.3], [-1.67, 1.55, 21.29], [-6.67, -0.91, 19.8], [-1.49, 4.04, 19.72], [-4.14, -0.99, 18.94], [-2.61, 1.54, 19.0], [-5.46, 1.47, 19.07]], "relaxed_positions_A": [[-5.68, 1.65, 7.12], [-5.68, 0.0, 8.25], [-5.69, 1.64, 9.79], [-5.69, 0.0, 11.16], [-5.69, 1.64, 12.59], [-5.71, -0.01, 14.01], [-5.69, 1.62, 15.37], [-5.72, -0.02, 16.89], [-2.84, 1.65, 7.12], [-2.84, 0.0, 8.25], [-2.84, 1.64, 9.79], [-2.84, 0.0, 11.16], [-2.85, 1.64, 12.6], [-2.86, -0.0, 14.01], [-2.82, 1.64, 15.44], [-2.81, -0.02, 16.88], [-4.26, -0.82, 7.12], [-4.26, 2.47, 8.25], [-4.26, -0.82, 9.79], [-4.27, 2.47, 11.16], [-4.27, -0.83, 12.6], [-4.26, 2.45, 14.02], [-4.29, -0.83, 15.4], [-4.28, 2.46, 16.82], [-7.11, -0.82, 7.12], [-7.11, -2.46, 8.25], [-7.11, -0.82, 9.79], [-7.11, -2.46, 11.16], [-0.01, 1.64, 12.59], [0.0, 0.01, 14.09], [-0.02, 1.68, 15.37], [-0.12, 0.13, 17.59], [-1.42, 4.11, 7.12], [-1.42, 2.47, 8.25], [-1.42, 4.11, 9.79], [-1.42, 2.47, 11.16], [-1.43, 4.11, 12.6], [-1.43, 2.47, 14.03], [-1.45, 4.13, 15.34], [-1.35, 2.54, 16.91], [-0.51, 0.3, 31.29], [-0.51, 2.77, 31.29], [-5.46, -0.93, 30.22], [-2.67, -0.93, 30.22], [-4.07, 1.54, 30.23], [-1.67, 1.53, 29.3], [-6.48, 1.54, 29.3], [-4.07, 0.3, 27.87], [-4.07, 2.77, 27.87], [-6.48, -0.93, 27.93], [-1.66, 4.0, 27.93], [-6.56, 1.54, 26.59], [-1.57, 1.54, 26.59], [-4.07, 1.54, 25.66], [-2.63, -0.93, 25.57], [-5.51, -0.93, 25.57], [-0.51, 2.77, 24.58], [-0.51, 0.3, 24.58], [-5.5, 1.52, 23.6], [-2.62, 1.55, 23.6], [-4.07, -0.92, 23.54], [-1.61, 4.0, 22.57], [-6.53, -0.93, 22.57], [-4.07, 2.77, 21.28], [-4.04, 0.3, 21.27], [-6.51, 1.57, 21.3], [-1.65, 1.53, 21.28], [-6.68, -0.9, 19.79], [-1.44, 4.01, 19.74], [-4.13, -0.98, 18.95], [-2.59, 1.55, 18.99], [-5.47, 1.46, 19.07]], "largest_force_eV_per_A": 0.024}, "run_times": ["structure search with the learned potential PET-MAD and D3 (72 atoms): 145 s on 16 vCPUs (AMD EPYC).", "r²SCAN+rVV10 relaxation of a slab in our DFT code, 7 runs (32 to 72 atoms): 47 to 188 s each on 16 vCPUs (AMD EPYC, Intel Xeon).", "r²SCAN+rVV10 single point of a slab in our DFT code, 7 runs (32 to 72 atoms): 29 to 175 s each on 16 vCPUs (AMD EPYC, Intel Xeon)."]}